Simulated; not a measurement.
{"formula": "CaAl2SiO6", "space_group": "C2/c", "property": "band gap under pressure", "method": {"name": "r²SCAN, from cells of slightly less and more volume with the shape and atoms relaxed, at 0 K", "program": "dft", "known_error": "In our tests of r²SCAN on nine mostly stiff crystals without moments, the gap's dE/d ln V was on average 1.0 eV from the measured one and its dE/dP 7 meV per GPa, though a soft crystal's error per GPa can be many times that."}, "notes": ["The remaining notes are on the crystal's structure and ground state.", "The gap in r²SCAN is typically 20 to 30% too narrow, by our tests."], "caution": "The crystal's structure or ground state is in some doubt; see the notes after the results.", "structure": {"cell": {"a": 10.605, "b": 10.249, "c": 5.801, "beta": 120.87}, "sites": [["Ca", "4e", 0, 0.2139, 0.25], ["Al", "8f", 0.2342, 0.0698, 0.7743], ["Si", "4e", 0, 0.7119, 0.25], ["O", "8f", 0.0859, 0.3675, 0.0312], ["O", "8f", 0.1131, 0.2003, 0.7092], ["O", "8f", 0.1963, 0.0509, 0.4423]], "relaxed_in": "r²SCAN", "starting_structure": "a calculated one from the Alexandria database"}, "values": {"gap_slope_with_pressure_meV_per_GPa": 58.8, "gap_slope_with_log_volume_eV": -3.25, "least_direct_gap_slope_with_log_volume_eV": -3.92, "hydrostatic_bulk_modulus_GPa": 55.4}, "ground_state": {"method": "r²SCAN", "program": "dft", "energy_above_hull_meV_per_atom": 74, "band_gap_eV": 5.03, "magnetic_order": "none"}, "notes_on_the_results": {"notes": ["With 2% less and more volume (steps of 0.02 in ln V), and the shape and atoms relaxed, the pressure changes by +1.12 and −1.09 GPa, which is a bulk modulus of 55.4 GPa. Each 1% of volume changes a by −0.01%, b by 0.76% and c by 0.06%, and the angles too.", "The r²SCAN gap changes by +63 meV when squeezed and by −67 meV when stretched, so dE/d ln V is −3.25 eV and dE/dP is 58.8 meV per GPa.", "The least direct gap changes by +76 meV when squeezed and by −81 meV when stretched, so its dE/d ln V is −3.92 eV and its dE/dP is 70.7 meV per GPa.", "The remaining notes are on the crystal's structure and ground state.", "Another structure of this formula, one from the Materials Project in space group C2, lies 54 meV per atom below the crystal."]}, "run_times": {"this_property": ["r²SCAN relaxation in a fixed cell, 9 runs (20 atoms, 144 k-points): from 7 s (4 steps) to 39 s (6 steps) on 16 vCPUs, summing to 3.2 min.", "r²SCAN single point with band energies, 3 runs (20 atoms, 36 k-points, bands at 60 k-points): 8 to 9 s each on 16 vCPUs (Intel Xeon), summing to 26 s.", "Together these used 59 vCPU-minutes."]}}